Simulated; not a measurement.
{"formula": "Zn3BeSe4", "space_group": "I-42m", "property": "Raman spectrum", "method": {"name": "harmonic modes at Γ, from force constants, Born charges and Raman tensors by perturbation theory in r²SCAN, with Placzek's formula for a powder's areas at 532 nm and 300 K, off resonance", "program": "The DFT code, with our own scripts for the modes, their symmetries and their areas", "known_error": "In our tests on 40 insulators, half of 110 measured Raman lines were met within 1.4%, and nine in ten within 7%; the line of largest area was the one that is measured strongest in 8 of 10 crystals (whose spectra we took from memory), and no efficiency was set against a measured one."}, "notes": ["Strongest means of largest area. Widths aren't calculated, and a narrow line may stand taller.", "Only a few kinds of bond are examined in naming a mode's motion, so it may also stretch others.", "The remaining notes are on the crystal's structure and ground state.", "The gap in r²SCAN is typically 20 to 30% too narrow, by our tests."], "caution": "Some of these results are doubtful; see the notes after them.", "structure": {"cell": {"a": 5.542, "c": 11.049}, "sites": [["Zn", "2a", 0, 0, 0], ["Zn", "4d", 0, 0.5, 0.25], ["Be", "2b", 0, 0, 0.5], ["Se", "8i", 0.2342, 0.2342, 0.3815]], "relaxed_in": "r²SCAN", "starting_structure": "a calculated one from the Alexandria database"}, "values": {"lines_allowed_by_symmetry": 14, "strongest_line_cm-1": 111, "strongest_line_percent_of_area": 21, "strongest_line_efficiency_1e-9_per_cm_per_sr": 120, "total_efficiency_1e-9_per_cm_per_sr": 560, "lines": [{"frequency_cm-1": 81, "symmetry": "E", "area_percent_of_strongest": 45, "kinetic_energy_and_motion": "Zn 58%, Se 41%"}, {"frequency_cm-1": 91, "symmetry": "B1", "area_percent_of_strongest": "<1", "kinetic_energy_and_motion": "Zn 69%, Se 31%"}, {"frequency_cm-1": 111, "symmetry": "B2", "area_percent_of_strongest": 100, "kinetic_energy_and_motion": "Zn 56%, Se 40%"}, {"frequency_cm-1": 116, "symmetry": "E", "area_percent_of_strongest": 76, "kinetic_energy_and_motion": "Zn 50%, Se 48%"}, {"frequency_cm-1": 184, "symmetry": "A1", "area_percent_of_strongest": 81, "kinetic_energy_and_motion": "Se 100%"}, {"frequency_cm-1": 196, "symmetry": "E", "area_percent_of_strongest": 10, "kinetic_energy_and_motion": "Zn 73%, Se 27%"}, {"frequency_cm-1": 202, "symmetry": "A1", "area_percent_of_strongest": 60, "kinetic_energy_and_motion": "Se 100%"}, {"frequency_cm-1": 208, "symmetry": "B2", "area_percent_of_strongest": 7, "kinetic_energy_and_motion": "Se 52%, Zn 48%"}, {"frequency_cm-1": 213, "symmetry": "E", "area_percent_of_strongest": 3, "kinetic_energy_and_motion": "Se 60%, Zn 40%"}, {"frequency_cm-1": 213, "symmetry": "B2", "area_percent_of_strongest": 9, "kinetic_energy_and_motion": "Zn 56%, Se 44%"}, {"frequency_cm-1": 214, "symmetry": "E", "area_percent_of_strongest": 8, "kinetic_energy_and_motion": "Se 59%, Zn 41%"}, {"frequency_cm-1": 237, "symmetry": "B1", "area_percent_of_strongest": 2, "kinetic_energy_and_motion": "Se 69%, Zn 31%"}, {"frequency_cm-1": 449, "symmetry": "E", "area_percent_of_strongest": 51, "kinetic_energy_and_motion": "Be 95%; stretches Be–Se"}, {"frequency_cm-1": 467, "symmetry": "B2", "area_percent_of_strongest": 17, "kinetic_energy_and_motion": "Be 94%; stretches Be–Se"}], "optical_modes_by_where_symmetry_allows_them": {"Raman": "2A1 + 2B1", "Raman and infrared": "4B2 + 6E", "neither Raman nor infrared": "A2"}, "mean_electronic_permittivity": 6.18}, "ground_state": {"method": "r²SCAN", "program": "dft", "energy_above_hull_meV_per_atom": 10, "magnetic_order": "none"}, "notes_on_the_results": {"notes": ["The line at 184 cm⁻¹ is 81% as strong as the strongest, so a small error could make them change places.", "In the vibration at 111 cm⁻¹, with the largest move of an atom taken as 0.1 Å, the first-order changes of length include −0.03 to +0.03 Å for Zn–Se (2.44 to 2.46 Å long).", "For the three strongest lines, the sites with at least 15% of the kinetic energy are: Zn1 (54%) and Se (40%) in the B2 line at 111 cm⁻¹; Se (100%) in the A1 line at 184 cm⁻¹; Zn2 (49%) and Se (48%) in the E line at 116 cm⁻¹. An element's sites are numbered in the structure's order.", "With a least direct gap of only 2.47 eV in r²SCAN, the Raman strengths are rough, and in our test a gap of 1.2 eV gave ZnO the wrong strongest line. They grow fast as a gap narrows, so any error in the gap shows in them, and a laser of 2.33 eV that is near the real gap, or above it, gives other strengths, by resonance.", "Polar modes are given at their transverse frequencies, with only the Raman area that is scattered within about 15 cm⁻¹ of those. Their longitudinal and oblique waves scatter at other frequencies, up to 487 cm⁻¹, and are left out of the lines, the total and the shares.", "A separate calculation of its harmonic spectrum, by frozen waves, found no imaginary mode at its own wavevectors."]}, "run_times": {"this_property": ["r²SCAN DFPT Γ-point phonons, permittivity and Born charges with their ground state (8 atoms, 5×5×5 k-mesh, further k-points of its own for the field's response): 26 s on 16 vCPUs (AMD EPYC).", "r²SCAN DFPT Raman tensors and χ⁽²⁾ with their ground state (8 atoms, 4×4×4 k-mesh, 7×7×7 k-mesh for the density and further k-points of its own for the field's response): 75 s on 16 vCPUs (AMD EPYC).", "Together these used 27 vCPU-minutes."]}}